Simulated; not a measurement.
{"material": "amorphous SiO₂/largely crystalline HfO₂ with an oxide layer of 75% Sr and 25% Li", "family": "dipole layers between amorphous silica and largely crystalline hafnia", "design": {"dopant": "Sr", "codopant": "Li", "share": 25}, "added_cations_1e14_per_cm2": {"Li": 1.81, "Sr": 5.44}, "method": "Learned potentials made this structure. NEP89 quenched the two films, and PET-MAD relaxed them, and then, with every mass set to 25 u, melted the middle of the stack at 5000 K, held it at 3200 K for 4.5 ps, cooled it to 1400 K in 9 ps and then to 100 K, and relaxed it. r²SCAN at 500 eV (PAW, Γ point, dipole correction) then relaxed it for up to 12 steps, towards 0.12 eV/Å. Atoms tagged 0 stayed where the potentials put them, and those tagged 2 moved as one body. The undoped stacks' and crystalline oxides' values were calculated beforehand in the DFT code, with the same PAW files. A threshold shift is the vacuum step of a blank, which is the same stack with a layer of HfO₂, less this stack's.", "check_against_measurements": "This method missed its check: for six elements, differences between mean shifts were 0.32 V off, where 0.25 was allowed and predicting no change gives 0.44. That supports a large change's direction, and not its size. The other quantities are unchecked. No measured shift was compared for Li. Measured with Sr alone, in other stacks: the most negative of five caps of unknown dose (Kirsch et al., Applied Physics Letters, 2008), whose shifts were 0.25 to 0.6 V in size (Sivasubramani et al., VLSI Symposium 2007).", "limits": "There is no silicon channel, gate metal or fixed charge, and the layer was put at the interface by hand. The potentials have no explicit long-range electrostatics. PET-MAD's energies favour large dipoles more than r²SCAN's do, so it probably exaggerates differences between layers. The slab's free faces can set its gap. The melt's height is fixed by an assumed volume for each oxide, which the added thickness mostly repeats.", "note": "This is one small glass. Its step scatters from glass to glass by 0.6 to 1.2 V, depending on the layer, so only the mean of many is a prediction. A state's shares are as the DFT code divides it among the atoms, and another division would give other shares.", "zero_of_the_shifts": "The blank only adds HfO₂ to HfO₂, which should shift nothing, yet its vacuum step lies 0.26 ± 0.05 V from that of the stack with no layer, for an unknown cause. So the zero of these shifts is unsure by about that much, and those from the blank were mostly more negative than the measured ones.", "threshold_shift_of_all_cells_V": {"mean": -1.219, "standard_error": 0.075, "cells": 128, "mean_from_the_stack_with_no_layer": -0.954}, "r2SCAN": {"vacuum_step_hafnia_less_silica_eV": -0.223, "slab_gap_eV": 4.379, "highest_filled_state_shares": {"Si": 0.02, "O": 0.94, "Hf": 0.02, "Sr": 0.01, "Li": 0.01}, "lowest_empty_state_shares": {"Si": 0.18, "O": 0.69, "Hf": 0.04, "Sr": 0.09, "Li": 0.0}, "threshold_shift_V": -1.919, "largest_force_left_eV_per_angstrom": 0.069, "dopants": {"Li": {"effective_coordination_number": 3.64, "oxygen_bond_angstrom": 1.963, "share_of_its_oxygens_on_Si": 0.38, "share_of_its_oxygens_on_Hf": 0.75}, "Sr": {"effective_coordination_number": 5.3, "oxygen_bond_angstrom": 2.538, "share_of_its_oxygens_on_Si": 0.69, "share_of_its_oxygens_on_Hf": 0.55}}, "Si_O_Si_bridges": 39, "oxygens_on_one_Si": 18, "O_O_bonds": 0}, "structure_from_the_learned_potentials": {"cell_angstrom": [10.5, 10.5, 29.0], "elements": "Si Si O O O Si O Si Si O O Si O O Si O O O O O O Si O O Si Si Si Si O O O Si O O O O Si O Si O O O O O Si O O O Si O O Si O Si O O Si O O O Si O Si O O O O O Si O Si O Hf O Hf O O O O O O O O O Hf Hf Hf Hf O O O O O O O Hf Hf Hf O O O O O Hf Hf O O O O Hf O Hf O O O Hf O Hf Hf O Hf O O Hf O O O O Hf Hf Hf O Hf O O O O O Hf O Hf O O O Sr Sr O O O Sr Li Li Sr O O Sr O Sr O", "tags": "110100111011100001001011010000100110001000000011011111000101111100111011111111111121212121222112112221222221222212122122121212212121112121111222111111111111111", "positions_angstrom": [[7.606, 7.034, 11.936], [5.8, 7.577, 9.772], [6.332, 1.3, 5.444], [5.664, 3.922, 13.409], [5.314, 8.679, 8.651], [4.929, 1.329, 6.297], [4.004, 1.513, 12.174], [8.502, 2.83, 10.447], [1.92, 9.755, 13.975], [9.841, 3.925, 7.171], [7.335, 2.946, 11.588], [5.438, 5.226, 12.431], [1.801, 3.416, 11.66], [1.359, 10.039, 5.69], [8.41, 9.022, 7.638], [3.289, 8.158, 5.871], [5.456, 6.79, 6.667], [8.265, 4.042, 13.866], [3.045, 9.826, 7.883], [9.927, 9.384, 7.209], [4.295, 4.527, 11.445], [8.284, 3.799, 7.632], [1.594, 1.036, 10.867], [8.672, 10.124, 14.012], [10.483, 0.13, 6.336], [8.766, 0.121, 15.562], [7.74, 1.018, 6.218], [6.879, 6.454, 7.362], [4.402, 2.863, 6.378], [0.426, 1.409, 7.206], [1.395, 0.727, 14.286], [3.821, 6.833, 6.65], [3.861, 0.31, 5.607], [2.912, 9.318, 15.267], [6.86, 5.595, 11.74], [8.003, 7.577, 7.033], [0.567, 2.962, 7.597], [3.082, 6.84, 8.128], [0.874, 2.485, 10.73], [7.867, 2.301, 7.205], [8.279, 9.181, 9.23], [9.19, 0.723, 5.464], [6.716, 6.516, 8.981], [3.444, 5.372, 6.023], [4.472, 10.071, 8.657], [1.948, 3.514, 7.023], [9.135, 7.209, 11.504], [3.945, 0.008, 10.13], [2.856, 9.693, 6.253], [2.495, 4.016, 15.54], [9.878, 2.796, 11.362], [3.452, 5.859, 9.343], [6.676, 0.156, 10.95], [3.97, 8.288, 16.016], [8.104, 3.951, 9.224], [0.556, 2.949, 9.215], [3.469, 4.04, 6.973], [0.79, 8.565, 13.791], [7.447, 10.14, 7.0], [7.217, 10.492, 16.166], [7.121, 3.102, 13.291], [2.754, 9.727, 12.524], [2.662, 4.78, 11.779], [6.828, 1.734, 14.007], [3.98, 4.497, 8.478], [5.157, 0.792, 7.831], [2.252, 5.55, 10.374], [8.489, 1.399, 9.675], [3.038, 0.471, 11.494], [7.414, 4.981, 6.937], [8.127, 10.41, 10.343], [9.314, 10.062, 11.393], [7.462, 1.419, 19.377], [3.421, 6.788, 15.75], [4.002, 5.063, 14.922], [5.893, 2.757, 19.901], [5.488, 5.639, 19.175], [7.806, 5.065, 18.254], [2.621, 5.778, 18.735], [0.637, 2.526, 17.678], [2.544, 0.635, 18.534], [7.566, 7.772, 17.641], [2.332, 9.595, 23.548], [2.342, 2.76, 19.979], [2.33, 2.911, 22.022], [4.024, 1.608, 19.357], [5.83, 8.16, 22.028], [9.544, 8.916, 18.158], [4.08, 6.756, 21.542], [5.555, 0.405, 18.717], [9.332, 9.591, 23.553], [7.58, 9.278, 21.735], [2.33, 1.535, 23.495], [9.712, 9.538, 16.292], [4.504, 6.732, 10.219], [4.082, 0.246, 23.12], [9.437, 3.703, 17.742], [6.27, 9.379, 17.558], [2.331, 6.785, 23.497], [0.581, 9.278, 21.732], [0.583, 6.758, 21.541], [9.275, 7.578, 19.831], [0.58, 4.028, 21.729], [5.83, 2.912, 22.022], [7.582, 0.244, 23.121], [2.328, 4.343, 23.549], [7.579, 6.758, 21.542], [0.405, 7.462, 17.696], [4.079, 1.507, 21.538], [7.581, 5.495, 23.121], [0.583, 1.506, 21.536], [9.331, 2.911, 22.022], [0.067, 10.166, 19.176], [5.832, 4.34, 23.551], [4.198, 8.392, 17.668], [4.08, 5.495, 23.123], [7.582, 1.507, 21.538], [9.532, 8.776, 12.831], [0.581, 5.494, 23.12], [9.331, 6.782, 23.495], [0.825, 6.557, 19.39], [4.081, 4.029, 21.734], [5.572, 4.748, 16.194], [9.331, 8.161, 22.026], [0.019, 4.828, 18.968], [4.084, 9.281, 21.731], [9.331, 1.531, 23.491], [5.46, 8.73, 15.608], [2.332, 8.161, 22.025], [3.987, 7.107, 19.33], [0.582, 0.246, 23.118], [5.878, 8.074, 19.827], [5.88, 4.018, 18.057], [9.189, 1.654, 15.767], [5.83, 9.589, 23.556], [9.281, 2.37, 19.719], [9.331, 4.341, 23.549], [2.311, 7.998, 19.982], [7.385, 6.689, 19.37], [9.751, 4.72, 16.094], [0.8, 1.444, 19.349], [5.832, 1.529, 23.489], [7.581, 4.029, 21.732], [5.828, 6.78, 23.497], [6.149, 10.044, 13.409], [1.028, 6.327, 15.677], [7.426, 2.62, 17.717], [5.0, 6.319, 13.491], [6.542, 8.029, 11.131], [10.431, 2.965, 14.246], [7.262, 1.949, 15.871], [2.065, 4.006, 18.502], [5.331, 2.199, 10.398], [2.503, 5.353, 13.241], [7.747, 7.672, 13.45], [2.509, 1.663, 16.273], [7.918, 10.109, 18.723], [7.61, 5.931, 15.427], [4.201, 2.884, 17.841]]}, "structure_after_r2SCAN": {"cell_angstrom": [10.5, 10.5, 29.0], "elements": "Si Si O O O Si O Si Si O O Si O O Si O O O O O O Si O O Si Si Si Si O O O Si O O O O Si O Si O O O O O Si O O O Si O O Si O Si O O Si O O O Si O Si O O O O O Si O Si O Hf O Hf O O O O O O O O O Hf Hf Hf Hf O O O O O O O Hf Hf Hf O O O O O Hf Hf O O O O Hf O Hf O O O Hf O Hf Hf O Hf O O Hf O O O O Hf Hf Hf O Hf O O O O O Hf O Hf O O O Sr Sr O O O Sr Li Li Sr O O Sr O Sr O", "tags": "110100111011100001001011010000100110001000000011011111000101111100111011111111111121212121222112112221222221222212122122121212212121112121111222111111111111111", "positions_angstrom": [[7.598, 6.951, 11.863], [5.788, 7.572, 9.77], [6.332, 1.3, 5.444], [5.602, 3.881, 13.279], [5.314, 8.679, 8.651], [4.929, 1.329, 6.297], [3.945, 1.42, 12.215], [8.487, 2.808, 10.423], [1.89, 9.621, 13.836], [9.841, 3.925, 7.171], [7.309, 2.902, 11.54], [5.388, 5.201, 12.318], [1.775, 3.401, 11.633], [1.359, 10.039, 5.69], [8.41, 9.022, 7.638], [3.289, 8.158, 5.871], [5.456, 6.79, 6.667], [8.207, 3.954, 13.808], [3.045, 9.826, 7.883], [9.927, 9.384, 7.209], [4.208, 4.506, 11.365], [8.284, 3.799, 7.632], [1.58, 1.012, 10.827], [8.578, 10.03, 13.808], [10.483, 0.13, 6.336], [8.727, -0.015, 15.369], [7.74, 1.018, 6.218], [6.879, 6.454, 7.362], [4.402, 2.863, 6.378], [0.426, 1.409, 7.206], [1.342, 0.588, 14.102], [3.821, 6.833, 6.65], [3.861, 0.31, 5.607], [2.9, 9.215, 15.111], [6.813, 5.538, 11.624], [8.003, 7.577, 7.033], [0.567, 2.962, 7.597], [3.082, 6.84, 8.128], [0.853, 2.457, 10.718], [7.867, 2.301, 7.205], [8.279, 9.181, 9.23], [9.19, 0.723, 5.464], [6.716, 6.516, 8.981], [3.444, 5.372, 6.023], [4.472, 10.071, 8.657], [1.948, 3.514, 7.023], [9.101, 7.161, 11.356], [3.943, 0.014, 10.117], [2.856, 9.693, 6.253], [2.542, 3.863, 15.306], [9.856, 2.755, 11.348], [3.435, 5.851, 9.339], [6.696, 0.143, 10.921], [3.954, 8.176, 15.866], [8.104, 3.951, 9.224], [0.556, 2.949, 9.215], [3.469, 4.04, 6.973], [0.769, 8.425, 13.652], [7.447, 10.14, 7.0], [7.193, 10.354, 15.987], [7.054, 3.042, 13.232], [2.72, 9.588, 12.387], [2.58, 4.8, 11.723], [6.698, 1.673, 13.914], [3.98, 4.497, 8.478], [5.157, 0.792, 7.831], [2.186, 5.56, 10.312], [8.502, 1.391, 9.633], [2.995, 0.408, 11.47], [7.414, 4.981, 6.937], [8.152, 10.414, 10.323], [9.382, 10.051, 11.314], [7.509, 1.27, 19.137], [3.38, 6.685, 15.629], [4.02, 4.978, 14.807], [5.938, 2.623, 19.657], [5.564, 5.487, 18.999], [7.855, 4.937, 17.994], [2.684, 5.615, 18.502], [0.687, 2.383, 17.406], [2.602, 0.502, 18.273], [7.614, 7.621, 17.404], [2.383, 9.443, 23.289], [2.392, 2.622, 19.713], [2.381, 2.758, 21.763], [4.069, 1.472, 19.108], [5.881, 8.007, 21.769], [9.594, 8.769, 17.913], [4.132, 6.604, 21.283], [5.609, 0.266, 18.518], [9.383, 9.439, 23.294], [7.631, 9.126, 21.476], [2.381, 1.382, 23.236], [9.685, 9.368, 16.027], [4.49, 6.724, 10.212], [4.134, 0.093, 22.861], [9.488, 3.564, 17.527], [6.281, 9.206, 17.405], [2.382, 6.633, 23.239], [0.632, 9.126, 21.473], [0.634, 6.605, 21.282], [9.332, 7.444, 19.58], [0.631, 3.876, 21.471], [5.882, 2.759, 21.764], [7.633, 0.092, 22.862], [2.379, 4.191, 23.29], [7.63, 6.606, 21.283], [0.438, 7.306, 17.432], [4.13, 1.355, 21.28], [7.632, 5.342, 22.862], [0.634, 1.354, 21.278], [9.382, 2.758, 21.763], [0.141, 10.025, 18.882], [5.883, 4.187, 23.292], [4.206, 8.287, 17.501], [4.131, 5.342, 22.864], [7.633, 1.354, 21.279], [9.526, 8.696, 12.702], [0.632, 5.342, 22.861], [9.382, 6.629, 23.236], [0.882, 6.412, 19.129], [4.132, 3.877, 21.475], [5.591, 4.695, 16.041], [9.382, 8.008, 21.767], [0.068, 4.68, 18.746], [4.135, 9.129, 21.472], [9.382, 1.378, 23.232], [5.442, 8.589, 15.434], [2.383, 8.009, 21.766], [4.03, 6.935, 19.111], [0.633, 0.093, 22.859], [5.942, 7.944, 19.546], [5.93, 3.88, 17.86], [9.161, 1.512, 15.57], [5.881, 9.436, 23.298], [9.335, 2.223, 19.458], [9.382, 4.189, 23.29], [2.361, 7.843, 19.727], [7.444, 6.542, 19.136], [9.828, 4.594, 15.892], [0.854, 1.308, 19.086], [5.883, 1.377, 23.231], [7.632, 3.877, 21.473], [5.879, 6.628, 23.238], [6.089, 9.94, 13.329], [1.004, 6.266, 15.323], [7.463, 2.492, 17.497], [4.935, 6.289, 13.364], [6.521, 8.005, 11.139], [10.43, 2.864, 14.125], [7.239, 1.808, 15.725], [2.104, 3.859, 18.21], [5.278, 2.173, 10.465], [2.392, 5.426, 13.152], [7.807, 7.509, 13.388], [2.588, 1.533, 16.024], [7.969, 9.956, 18.501], [7.669, 5.871, 15.374], [4.269, 2.735, 17.58]]}, "run_times": ["melt and quench of 2 cells with the learned potential PET-MAD, 64 runs (159 atoms): 2,457 to 6,247 s each on 4 vCPUs (AMD EPYC, Intel Xeon).", "r²SCAN relaxation, 128 runs (159 atoms): 148 to 805 s each on 16 vCPUs (AMD EPYC, Intel Xeon).", "HSE06 single point, 4 runs (159 atoms): 485 to 818 s each on 16 vCPUs (AMD EPYC, Intel Xeon)."]}